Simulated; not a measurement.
{"formula": "CdZn2O3", "space_group": "Cc", "property": "Seebeck coefficient against doping and temperature", "of": {"carriers": "holes"}, "method": {"name": "Boltzmann equation at a constant relaxation time, on HSE06's bands with spin–orbit coupling, as our own script fitted them to its levels and r²SCAN's", "program": "The DFT code and BoltzTraP2 26.3.1", "known_error": "In our tests on 16 doped crystals with gaps under 1 eV in r²SCAN, it missed 66 measured coefficients by 20 μV/K in the median, and nine in ten by under 70."}, "notes": ["BoltzTraP2 interpolated the bands from 310 k-points that symmetry leaves distinct, and misses further points near the edges by about 1 meV.", "Each mass is that of one parabolic band with as many holes and the same conductivity or Seebeck coefficient.", "The values without an axis are for grains of all orientations side by side. In so low a symmetry the axes are the conductivity's principal ones, which are found anew at each doping and temperature.", "While one sign of carrier conducts, the coefficient depends on how the relaxation time changes with energy, and not on its length. The second set of values has scattering in proportion to the density of states, which in doped crystals missed measurements by more, nearly always falling short, and sometimes had the wrong sign.", "Doping only moves the Fermi level in the static crystal's bands, which is crude at 10²¹ per cm³. Phonon drag and polarons are left out, and whether the crystal can be so doped or so heated isn't calculated.", "The remaining notes are on the crystal's structure and ground state.", "The gap of an oxide of Zn, Cd, In or tetravalent Sn in r²SCAN is often half the real one."], "caution": "Some of these results are doubtful; see the notes after them.", "values": {"net_doping_per_cm3": [1e+18, 1e+19, 1e+20, 1e+21], "seebeck_coefficient_microvolt_per_K": {"300 K": [661, 464, 274, 107], "600 K": [758, 559, 362, 175], "900 K": [806, 608, 410, 217]}, "seebeck_coefficient_with_scattering_by_density_of_states_microvolt_per_K": {"300 K": [556, 362, 194, 75], "600 K": [691, 493, 300, 132], "900 K": [748, 552, 356, 171]}, "seebeck_coefficient_by_axis_microvolt_per_K": {"best conducting": {"300 K": [640, 443, 257, 103], "600 K": [748, 550, 354, 171], "900 K": [801, 603, 406, 215]}, "second": {"300 K": [672, 474, 282, 109], "600 K": [761, 563, 365, 176], "900 K": [806, 608, 410, 216]}, "third": {"300 K": [683, 485, 289, 111], "600 K": [766, 567, 370, 179], "900 K": [811, 613, 415, 220]}}, "conductivity_over_relaxation_time_1e18_per_ohm_m_s": {"300 K": [0.016, 0.16, 1.6, 17], "600 K": [0.017, 0.17, 1.7, 17], "900 K": [0.016, 0.16, 1.6, 16]}, "conductivity_over_relaxation_time_by_axis_1e18_per_ohm_m_s": {"best conducting": {"300 K": [0.021, 0.21, 2.0, 19], "600 K": [0.019, 0.19, 1.9, 18], "900 K": [0.018, 0.18, 1.8, 17]}, "second": {"300 K": [0.015, 0.15, 1.5, 16], "600 K": [0.016, 0.16, 1.6, 16], "900 K": [0.016, 0.16, 1.6, 15]}, "third": {"300 K": [0.013, 0.13, 1.4, 16], "600 K": [0.015, 0.15, 1.5, 16], "900 K": [0.015, 0.15, 1.5, 15]}}, "fermi_level_below_the_valence_band_top_eV": {"300 K": [-0.12, -0.06, 0.01, 0.11], "600 K": [-0.31, -0.19, -0.07, 0.08], "900 K": [-0.52, -0.34, -0.16, 0.04]}, "conductivity_mass_in_electron_masses": {"300 K": [1.7, 1.7, 1.7, 1.7], "600 K": [1.7, 1.7, 1.7, 1.7], "900 K": [1.7, 1.7, 1.7, 1.8]}, "seebeck_mass_in_electron_masses": {"300 K": [3.7, 3.7, 3.8, 3.9], "600 K": [3.9, 3.9, 3.9, 3.9], "900 K": [3.7, 3.8, 3.7, 3.7]}, "highest_power_factor_over_relaxation_time_1e10_W_per_m_K2_s": {"300 K": 20, "600 K": 51, "900 K": 76}, "doping_at_that_power_factor_per_cm3": {"300 K": 7e+20, "600 K": 1e+21, "900 K": 1e+21}, "seebeck_coefficient_at_that_power_factor_microvolt_per_K": {"300 K": 129, "600 K": 175, "900 K": 217}, "gap_of_these_bands_eV": 1.72}, "structure": {"cell": {"a": 5.761, "b": 10.081, "c": 5.713, "beta": 108.58}, "sites": [["Cd", "4a", 0, 0.0876, 0], ["Zn", "4a", 0.0004, 0.4176, 0.0068], ["Zn", "4a", 0.0017, 0.2558, 0.508], ["O", "4a", 0.0987, 0.4189, 0.3716], ["O", "4a", 0.1405, 0.2671, 0.8741], ["O", "4a", 0.1429, 0.0986, 0.403]], "relaxed_in": "r²SCAN", "starting_structure": "a calculated one from the Alexandria database"}, "ground_state": {"method": "r²SCAN", "program": "dft", "energy_above_hull_meV_per_atom": 47, "magnetic_order": "none"}, "notes_on_the_results": {"notes": ["The bands are r²SCAN's, corrected by a fit to HSE06's own levels at 40 k-points. Near the edges the fit misses a point that is left out of it by about 3 meV, on average.", "The bands have a gap of 1.72 eV, against a gap of 0.55 eV in r²SCAN with spin–orbit coupling.", "Within 0.3 eV of their top, the valence bands have maxima at Γ (one valley) and at Γ (one valley, shared by 2 bands, 0.03 eV lower).", "The highest power factor is sought among the dopings of 10¹⁷ to 10²¹ per cm³ that give the coefficient the carriers' own sign, and leave the Fermi level within 0.5 eV of the gap. At 600 and 900 K it is still rising at one of those limits."]}, "run_times": {"this_property": ["r²SCAN+SOC single point with band energies, 8 runs (12 atoms, 5×5×5 k-mesh): from 22 s (bands at 5 k-points) to 48 s (bands at 93 k-points) on 16 vCPUs (AMD EPYC), summing to 4.1 min.", "Gaussian-process model of a hybrid's correction to the bands, 3 runs: 2 to 4 s each on 4 vCPUs (AMD EPYC), summing to 9 s.", "HSE06+SOC single point with band energies, 2 runs (12 atoms, 3×3×3 k-mesh, light settings): 2.1 min (bands at 12 k-points) and 3.2 min (bands at 18 k-points) on 16 vCPUs (AMD EPYC).", "BoltzTraP2, band interpolation and Boltzmann transport (12 atoms, 16 bands, 310 irreducible k-points): 15 s on 4 vCPUs (AMD EPYC).", "BoltzTraP2, band interpolation and search for valleys (12 atoms, 16 bands, 310 irreducible k-points): 9 s on 4 vCPUs (AMD EPYC).", "Together these used 2.6 vCPU-hours."]}}